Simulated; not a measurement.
{"formula": "CaAlO(BO3)", "space_group": "Ccc2", "property": "point defect", "of": {"defect": "O vacancy", "site": ["O", "8d", 0.1511, 0.3671, 0.7316]}, "method": {"name": "HSE06 supercell at one k-point, with the atoms held where r²SCAN left them after a search in PBEsol, and corrected for its size", "program": "VASP 6.6.1, with our DFT code for the band gap and the permittivities, and pydefect 0.10.1 for the correction", "known_error": "Seven anion vacancies' levels were 0.5 eV from measured ones on average."}, "notes": ["Only the nearest neighbours are listed, so longer bonds may be left out.", "The remaining notes are on the crystal's structure and ground state.", "The gap in r²SCAN is typically 20 to 30% too narrow, by our tests."], "caution": "Some of these results are doubtful; see the notes after them.", "structure": {"cell": {"a": 8.259, "b": 15.232, "c": 5.751}, "sites": [["Ca", "8d", 0.1426, 0.093, 0], ["Al", "8d", 0.0136, 0.294, 0.2713], ["B", "8d", 0.2368, 0.39, 0.5342], ["O", "8d", 0.0316, 0.2332, 0.018], ["O", "8d", 0.131, 0.0579, 0.5632], ["O", "8d", 0.1511, 0.3671, 0.7316], ["O", "8d", 0.1881, 0.3611, 0.3169]], "relaxed_in": "r²SCAN", "starting_structure": "a measured one from the Crystallography Open Database"}, "values": {"host_band_gap_eV": 6.59, "stable_charges": [2, 0], "further_charges_may_be_stable": true, "transition_levels": [{"charges": "+2/0", "above_valence_band_eV": 3.56, "below_conduction_band_eV": 3.02}]}, "ground_state": {"method": "r²SCAN", "program": "our DFT code", "energy_above_hull_meV_per_atom": 10, "magnetic_order": "none"}, "notes_on_the_results": {"notes": ["From another starting structure this defect rearranged the whole cell, so a lower form exists, its energies are upper limits, and its levels may be wrong.", "Charges from +2 to 0 were calculated, in a supercell of 84 atoms whose images lie 10.1 Å apart. There, at one mean-value k-point, away from Γ, VASP relaxed eight defect structures with PBEsol, and then, with r²SCAN, the best at each charge that the defect held. A relaxation stops, often at its first step in the second functional, once it is predicted to gain under 4 meV more in the first or 8 meV in the second, and that gain is counted. One that runs out of steps may have up to 50 meV left. The size correction (after Kumagai and Oba) uses a static permittivity of 5.4 to 8.5 by axis. Of two sites it is on the one that is lowest at a charge of +2, by 1.38 eV in PBEsol. Its other charges were started only there, and on another site its levels may differ. Of the four sites that O has, only three were calculated.", "VASP then ran HSE06 on three of the defect's structures and on the perfect cell, with the atoms held. Those are the states that were stable in r²SCAN or might become so, and the hybrid hasn't tested any other charge. The valence-band top is the perfect cell's highest level, moved by r²SCAN's step from its k-point to the true top, and the gap of 6.6 eV is HSE06's by our DFT code.", "As the Fermi level rises through the gap, the defect's charge goes from +2 to 0. (+2/0) lies 3.56 eV above the valence-band top and 3.02 eV below the conduction-band bottom. It takes more than one electron at once (negative U), and there the charge +1 lies 0.31 eV higher. No negative state was found to be stable in the gap.", "Counting from the valence-band top, the study from r²SCAN's energies, in the same gap, has (+2/0) at 3.56 eV.", "At a charge of +2, one Al atom nearby moves 1.1 Å away from the site, and then has 4 O at 1.71 to 1.87 Å. At a charge of 0, its nearest B (at first 1.38 Å away) moves about 0.2 Å inwards.", "It didn't settle on every site, so a lower one may have been missed. No run was made at a negative charge, since the search stops where PBEsol shows no level of the defect's own for more electrons, so such a state isn't ruled out.", "HSE06 often makes so wide a gap too narrow, by a few tenths of an eV or, in the widest, by over 2 eV, so levels may lie further from one edge or both than is given, and one just inside the true gap may be missed."]}, "run_times": {"this_property": ["Our DFT code, r²SCAN single point (28 atoms, 24 k-points): 9 s on 4 vCPUs (AMD EPYC).", "Our DFT code, HSE06 single point (28 atoms, 24 k-points): 47 s on 16 vCPUs (AMD EPYC).", "Our DFT code, r²SCAN single point with band energies (28 atoms, 48 k-points, bands at 4 k-points): 24 s on 4 vCPUs (AMD EPYC).", "Our DFT code, r²SCAN DFPT Γ-point phonons, permittivity and Born charges with their ground state (28 atoms, 24 k-points, further k-points of its own for the field's response): 74 s on 16 vCPUs (AMD EPYC).", "pydefect, finite-size charge corrections, 10 runs: 2 to 3 s each on 4 vCPUs (AMD EPYC), summing to 25 s.", "Its runs, timed or not, include those on the perfect crystal, and the semilocal search for the defect's structures."]}}